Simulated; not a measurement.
{"formula": "Ba3LaPt2O9", "space_group": "C2/c", "property": "surface energy and work function", "of": {"face": "(0 0 1)", "terminations": ["O, with BaO at 0.36 Å beneath it as cut", "La, with O at 1.07 Å beneath it as cut"]}, "method": {"name": "r²SCAN on a slab", "program": "dft", "known_error": "In our r²SCAN tests on four faces of Fe and Ni, work functions were 0.25 to 1.0 eV too low, and Fe's mean surface energy matched measurement; other magnets' are untested."}, "notes": ["The slab was started in the crystal's magnetic order, and no other was tried at the face.", "The surface stress is rough: in our test on one face of a metal, it went from 0.8 to 1.9 N/m with the mesh and the thickness.", "The cut breaks 13.0 Ba–O (2.89 to 3.30 Å) and 9.7 La–O (2.31 to 2.34 Å) bonds per nm², for the two new faces together.", "The slab's two sides differ, so its energy and stress are their means, and any pair of numbers is in the order of the terminations.", "The slab is bare and stoichiometric. A learned potential (PET-OMat) chose its cut and starting positions, from which r²SCAN relaxed it, with its middle held. A reconstruction may have been missed, and no other thickness was tried.", "The values leave out spin–orbit coupling.", "The remaining notes are on the crystal's structure and ground state.", "Without a U, r²SCAN can turn an insulating oxide or halide with moments into a metal.", "r²SCAN can give a metal moments that are too large, or that the real one lacks, and can choose the wrong order."], "caution": "Some of these results are doubtful; see the notes after them.", "values": {"mean_surface_energy_J_per_m2": 1.29, "work_function_eV": [4.76, 2.29], "mean_tensile_surface_stress_averaged_over_directions_N_per_m": 1.1, "outer_atoms_move_out_from_slab_middle_A": [{"O": -0.29}, {"La": -0.11}]}, "structure": {"cell": {"a": 5.999, "b": 10.293, "c": 15.336, "beta": 93.41}, "sites": [["Ba", "4e", 0, 0.0101, 0.25], ["Ba", "8f", 0.0137, 0.3343, 0.5957], ["La", "4a", 0, 0, 0], ["Pt", "8f", 0.0266, 0.3357, 0.1618], ["O", "4e", 0, 0.4858, 0.25], ["O", "8f", 0.0496, 0.177, 0.0919], ["O", "8f", 0.1802, 0.4091, 0.4299], ["O", "8f", 0.2183, 0.2634, 0.2656], ["O", "8f", 0.2176, 0.0895, 0.8948]], "relaxed_in": "r²SCAN", "starting_structure": "a guess, made by putting other elements into another crystal's structure, and relaxing or resizing it with learned potentials", "slab": {"atoms": 30, "thickness_A": 15.3, "surface_cell": {"a": 5.96, "b": 5.96, "gamma": 119.5}}}, "ground_state": {"method": "r²SCAN", "program": "dft", "energy_above_hull_meV_per_atom": 1, "magnetic_order": "ferromagnetic", "kind_of_order_is_decided_in_this_method": false}, "notes_on_the_results": {"notes": ["Another cut of this face gives 1.21 J/m².", "Another cut of this face, which the learned potential puts about as low or lower, wasn't calculated to the end or failed a check.", "The remaining notes are on the crystal's structure and ground state.", "The magnetic order is undecided, since a rougher run with opposed spins, which are slight within the atomic spheres, ended near or below parallel spins and wasn't followed up.", "The ground state's Fermi level lies about 0.2 eV below a gap of about 2.5 eV, with 2 holes between them for every 30 atoms.", "Spin–orbit coupling takes the ground state's largest spin moment from 0.17 to 0.11 μB."]}, "run_times": {"this_property": ["The learned potential PET-OMat, first guess at the structure, which DFT may not use (30 atoms): 13 s on 4 vCPUs (AMD EPYC).", "The learned potential PET-OMat, screening and relaxations of candidate slabs, 6 runs: from 11 s (at most 96 atoms) to 11 min (at most 96 atoms, 12 faces) on 16 vCPUs, summing to 20 min.", "r²SCAN relaxation in a fixed cell, 6 runs (spin-polarised, cell with vacuum): from 6.1 min (60 atoms, 28 k-points, 7 steps) to 10 min (120 atoms, 12 k-points, 7 steps) on 16 vCPUs (Intel Xeon), summing to 48 min.", "r²SCAN single point, 10 runs (spin-polarised): from 3.7 min (60 atoms, 300 k-points) to 19 min (60 atoms, 40 k-points, cell with vacuum) on 16 vCPUs, summing to 90 min.", "r²SCAN single point with band energies (120 atoms, 24 k-points, bands at 12 k-points, spin-polarised, cell with vacuum): 15 min on 16 vCPUs (Intel Xeon).", "Together these used 46 vCPU-hours.", "These runs were for 6 cuts of its faces together."]}}